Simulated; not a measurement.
{"formula": "C8H26Br6O4S4Te", "space_group": "P-1", "property": "refractive index and optical absorption", "method": {"name": "r²SCAN with spin–orbit coupling, by independent particles, with the shift that would give HSE06's gap without the coupling, and without excitons, local fields or phonons", "program": "dft", "known_error": "In our tests it missed 15 measured gaps of compounds of Tl, Pb or Bi by 0.4 eV on average, mostly too low, and eight refractive indices were 4% too high."}, "notes": ["Each transition is smeared by 0.1 eV, which limits how well an onset is placed.", "The onsets rest on HSE06's gap, which is too narrow in such crystals, and leave out excitons, which lower a real edge and so take back much of that error, or reverse it. In our two tests, that gap lay 0.3 and 0.4 eV above the measured edge of absorption.", "The remaining notes are on the crystal's structure and ground state.", "In a crystal of molecules, the gap in r²SCAN+rVV10 was typically 35 to 45% narrower than by G₀W₀ in our tests.", "With spin–orbit coupling a gap in r²SCAN+rVV10 is usually too narrow, so it needn't be nearer the real one than the gap without."], "values": {"refractive_index_at_long_wavelengths": 1.93, "electronic_permittivity": 3.73, "refractive_index_at_589_nm": 2.05, "refractive_index_at_589_nm_by_polarisation": {"at 38° from c": 2.03, "at 20° from b": 2.06, "at 22° from a": 2.07}, "birefringence_at_long_wavelengths": 0.035, "birefringence_at_589_nm": 0.042, "abbe_number": 7.9, "onset_of_direct_absorption_at_1_per_μm_eV": 3.11, "onset_above_band_gap_eV": 0.02, "onset_of_direct_absorption_at_10_per_μm_eV": 3.11, "direct_absorption_at_589_nm_per_μm": 0, "efficiency_of_an_ideal_solar_cell_0.5_μm_thick_by_direct_absorption_percent": 3.3}, "structure": {"cell": {"a": 7.98, "b": 9.159, "c": 10.441, "alpha": 66, "beta": 70.81, "gamma": 66.08}, "sites": [["C", "2i", 0.0233, 0.7016, 0.5413], ["C", "2i", 0.246, 0.4827, 0.9185], ["C", "2i", 0.2781, 0.0188, 0.4731], ["C", "2i", 0.4843, 0.2764, 0.762], ["H", "2i", 0.0471, 0.7697, 0.4271], ["H", "2i", 0.0743, 0.5661, 0.5601], ["H", "2i", 0.088, 0.7323, 0.6002], ["H", "2i", 0.1426, 0.4886, 0.8679], ["H", "2i", 0.1925, 0.9752, 0.4431], ["H", "2i", 0.2121, 0.5981, 0.9417], ["H", "2i", 0.2482, -0.0061, 0.5885], ["H", "2i", 0.2615, 0.3743, 1.0156], ["H", "2i", 0.3633, 0.3056, 0.7186], ["H", "2i", 0.4254, 0.9611, 0.4334], ["H", "2i", 0.3853, 0.7501, 0.3144], ["H", "2i", 0.4903, 0.1701, 0.8606], ["H", "2i", 0.4585, 0.3525, 0.39], ["O", "2i", 0.3044, 0.2997, 0.4651], ["O", "2i", 0.4228, 0.6027, 0.66], ["Te", "1a", 0, 0, 0], ["S", "2i", 0.2225, 0.2418, 0.3871], ["S", "2i", 0.4671, 0.4536, 0.8022], ["Br", "2i", 0.0252, 0.6937, 0.1992], ["Br", "2i", 0.1068, 0.0939, 0.1685], ["Br", "2i", 0.3663, 0.8751, 0.8776]], "relaxed_in": "r²SCAN+rVV10", "starting_structure": "a measured one from the Crystallography Open Database"}, "ground_state": {"method": "r²SCAN+rVV10", "program": "dft", "energy_above_hull_meV_per_atom": 95, "magnetic_order": "none"}, "notes_on_the_results": {"notes": ["Every transition is moved up by 0.49 eV, which without the coupling would make the least direct gap 3.42 eV, as in HSE06. The coupling narrows r²SCAN's least direct gap by 0.31 eV, to 2.62 eV, which the shift makes 3.11 eV. It narrows r²SCAN's band gap by 0.28 eV, and the same change turns the 3.37 eV in HSE06 into 3.09 eV.", "Up to 10 eV, the mean ε₂, smoothed by 0.1 eV, has peaks of 3.1 at 3.2 eV, 4.3 at 3.7 eV, 3.5 at 4.7 eV and 3.7 at 5.2 eV.", "Sunlight (AM1.5G) offers 1.4 mA/cm² above the band gap of 3.09 eV, of which a film 500 nm thick on a mirror, with no reflection at its front, absorbs 1.3. With only the radiative loss of a perfect absorber with that gap, a film's efficiency would be 3.3%.", "Without the coupling, by the same functional and shift, absorption would reach 1 per μm at 3.42 eV, which is 0.05 eV above its band gap of 3.37 eV; the index at 589 nm would be 2.04; the Abbe number would be 9.5; a film's efficiency would be 1.6%."]}, "run_times": {"this_property": ["r²SCAN single point, 2 runs (49 atoms): 10 s (3×3×3 k-mesh) and 31 s (80 k-points) on 16 vCPUs (Intel Xeon).", "r²SCAN single point with band energies, 2 runs (49 atoms, 3×3×3 k-mesh): 29 s (bands at 93 k-points) and 43 s (bands at 53 k-points) on 16 vCPUs (Intel Xeon).", "HSE06 single point with band energies (49 atoms, 18 k-points, bands at 9 k-points): 99 s on 32 vCPUs (Intel Xeon).", "r²SCAN+SOC single point with band energies (49 atoms, 3×3×3 k-mesh, with a search for the band edges over many further k-points): 35 s on 16 vCPUs (Intel Xeon).", "r²SCAN+SOC single point with independent-particle optics (49 atoms, 3×3×3 k-mesh, 6×6×6 k-mesh for the optics, 440 bands): 12 min on 16 vCPUs (Intel Xeon).", "r²SCAN single point with independent-particle optics, 2 runs (49 atoms, 220 bands): 1.9 min (36 k-points, k·p interpolation between the k-points) and 2.3 min (3×3×3 k-mesh, 6×6×6 k-mesh for the optics) on 16 vCPUs (Intel Xeon).", "Together these used 5.7 vCPU-hours."]}}